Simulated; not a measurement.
{"formula": "KPb2Br5", "space_group": "I4/mcm", "property": "Bader charges", "method": {"name": "r²SCAN+rVV10, with Bader's analysis of the density", "program": "our DFT code", "known_error": "In our tests on over 100 crystals, our DFT code's and VASP's mean charges of an element differed by 0.01 e in the median, and by about 0.3 e at most, in perchlorates, where our DFT code's match a calculation with all the electrons."}, "notes": ["A Bader charge is not an oxidation state: in a salt it's usually smaller, and in an alloy it also counts how the atoms share the space.", "Our own script averages the atoms' charges, and gives any maximum of the density on a bond between two like atoms of a non-metal or metalloid to those atoms.", "The values leave out spin–orbit coupling.", "The remaining notes are on the crystal's structure and ground state.", "Without spin–orbit coupling, the gap in r²SCAN+rVV10 of a halide of Tl or Pb is typically about 10% too narrow.", "With spin–orbit coupling a gap in r²SCAN+rVV10 is usually too narrow, so it needn't be nearer the real one than the gap without."], "structure": {"cell": {"a": 8.353, "c": 14.127}, "sites": [["K", "4a", 0, 0, 0.25], ["Pb", "8h", 0.1622, 0.6622, 0], ["Br", "4c", 0, 0, 0], ["Br", "16l", 0.156, 0.656, 0.3596]], "relaxed_in": "r²SCAN+rVV10", "starting_structure": "a calculated one from the Materials Cloud three-dimensional crystals database, as copied in the data set Massive Atomic Diversity"}, "values": {"mean_charges_e": {"K": 0.87, "Pb": 1.19, "Br": -0.65}, "mean_basin_volumes_Å3": {"K": 21.9, "Pb": 23.8, "Br": 35.4}}, "ground_state": {"method": "r²SCAN+rVV10", "program": "our DFT code", "energy_above_hull_meV_per_atom": 0, "magnetic_order": "none"}, "run_times": {"this_property": ["Our DFT code, r²SCAN+rVV10 single point with Bader charges (16 atoms, 75 k-points): 31 s on 4 vCPUs (AMD EPYC)."]}}